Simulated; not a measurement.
{"formula": "ZnH4C4O4", "space_group": "C2/c", "property": "large polarons", "method": {"name": "r²SCAN, by Fröhlich's model and Feynman's solution of it, from the band masses, the Born charges and the vibrations at Γ", "program": "dft", "known_error": "In our tests on six simple semiconductors and halides, the electrons' coupling lay within 20% of the value that follows from measurements in five (listed by Devreese, arXiv:cond-mat/0004497) and was half of it in CuCl (whose measured phonon we took from memory), and holes, edges of d or f bands and compounds of Pb, Bi or Po weren't tested."}, "notes": ["Masses are in electron masses, at the polar phonons' energy from each band edge, and α is the Fröhlich coupling. The model leaves out short-range forces, which can trap a carrier whatever its α.", "Here k is in the reciprocal vectors of the cell that is given.", "The remaining notes are on the crystal's structure and ground state.", "The gap in r²SCAN is typically 20 to 30% too narrow, by our tests."], "values": {"electron_frohlich_coupling": 5.37, "electron_polaron_binding_meV": 276, "electron_polaron_mass_m_e": null, "hole_frohlich_coupling": 9.67, "hole_polaron_binding_meV": null, "hole_polaron_mass_m_e": null, "mean_longitudinal_polar_phonon_meV": 47}, "structure": {"cell": {"a": 7.09, "b": 6.622, "c": 11.725, "beta": 102.52}, "sites": [["Zn", "4e", 0, 0.0177, 0.25], ["H", "8f", 0.1194, 0.3564, 0.5914], ["H", "8f", 0.2145, 0.4969, 0.4932], ["C", "8f", 0.0985, 0.4966, 0.5412], ["C", "8f", 0.1338, 0.3322, 0.1278], ["O", "8f", 0.0071, 0.1955, 0.1185], ["O", "8f", 0.2133, 0.1728, 0.7929]], "relaxed_in": "r²SCAN", "starting_structure": "a measured one from the Crystallography Open Database"}, "ground_state": {"method": "r²SCAN", "program": "dft", "energy_above_hull_meV_per_atom": 104, "magnetic_order": "none"}, "notes_on_the_results": {"notes": ["ε∞ is 2.47 and ε₀ is 3.87, and 1/ε∞ − 1/ε₀, as a mean over directions, is 0.146. The longitudinal polar modes that screen most lie between 19 and 197 meV. One mean stands for them only roughly.", "Electrons, at a point near k = (0, 0.22, 0): the conductivity mass is 4.4, and α uses ⟨√m⟩² = 4.1. Summed over the polar modes, α is 5.37, and with a mean phonon of 47 meV the length √(ħ/2mω) is 4.4 Å. The polaron is bound by 276 meV, and its mass is 24. With the band's anisotropy, the coupling adds to the polaron's mass, to first order, as α = 5.93 would in a round band. The polaron's mass counts as no value, since at so strong a coupling it rises steeply with any error in α, and the carrier may trap itself.", "Holes, at the zone-boundary point k = (1, 0, 0): the conductivity mass is 14, and α uses ⟨√m⟩² = 13. Summed over the polar modes, α is 9.67, and with a mean phonon of 46 meV the length √(ħ/2mω) is 2.5 Å. The polaron is bound by 594 meV, and its mass is 1400. The polaron's binding and mass count as no value, since so strongly coupled a carrier may well trap itself and hop, which a large polaron's model doesn't describe. Many carriers would lie further from the edge than the band was followed, so the conductivity mass and the polaron's mass are rough.", "Each band within 0.12 eV of an edge is calculated out to 0.4 Å⁻¹ from it, and interpolated smoothly between the calculated directions. The conductivity mass is from the carriers' mean squared speed in those bands, by Boltzmann's weights. Their kT is set to two fifths of the phonons' energy, so that a parabolic band's current would be carried at that energy.", "For the coupling and the range of masses, a band is taken as a parabola in each direction, which understates α and the polaron's mass where it flattens further out. Where it doesn't reach the phonons' energy, the parabola is fitted where it comes nearest to that, and is rough. In the coupling, a split-off band counts by its Boltzmann factor at 300 K, or is left out if it's over 0.04 eV away and flat in some direction. A polaron's mass is the conductivity mass times the factor that Feynman's whole solution gives for the ellipsoid that best fits its band."]}, "run_times": {"this_property": ["r²SCAN DFPT Γ-point phonons, permittivity and Born charges with their ground state (26 atoms, 48 k-points, further k-points of its own for the field's response): 35 s on 16 vCPUs (AMD EPYC).", "r²SCAN single point with band energies, 2 runs (26 atoms, 48 k-points): 11 s (bands at 105 k-points) and 18 s (bands at 197 k-points) on 16 vCPUs (AMD EPYC).", "r²SCAN single point with band energies (26 atoms, 48 k-points, bands at 1 k-point): 6 s on 4 vCPUs (AMD EPYC).", "Together these used 17 vCPU-minutes."]}}